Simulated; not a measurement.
{"formula": "La2PtZn3Al4", "space_group": "P-4m2", "property": "relaxed structure and formation energy", "method": {"name": "r²SCAN", "program": "dft", "known_error": "On alloys and other crystals with few anions or none in our tests, it missed measured formation enthalpies by 0.05 eV per atom and volumes by 1.5% on average. Its competing phases and elements may have used any of our builds. Put on one zero, their energies agreed within 0.13 meV per atom in nine of ten, but about one magnetic run in fifty ended in another state."}, "notes": ["A learned potential took the relaxation's first steps, and DFT finished it. No distortion of lower symmetry was looked for, except any that an order of spins or orbitals brings, so the crystal may be unstable against one.", "The values with spin–orbit coupling rest on a further run, with no atom moved. All the others leave it out.", "The hull is built from a list of measured and predicted phases of these elements, in the same method. Most of those were relaxed by a learned potential and then loosely by DFT, which in a few left the potential's cell as it was.", "In our tests the cohesive energies of 22 transition metals missed by 0.4 eV per atom on average, and a compound carries its elements' errors in proportion.", "The states at the Fermi level are averaged over about 0.1 eV.", "A label such as Zn1 counts that element's sites, in the structure's order.", "The formation energy is relative to double hcp La, fcc Pt, hcp Zn and fcc Al.", "Our list of phases has no other structure of this formula, so none was compared."], "structure": {"cell": {"a": 4.312, "c": 10.65}, "sites": [["La", "2g", 0, 0.5, 0.2459], ["Pt", "1a", 0, 0, 0], ["Zn", "1b", 0.5, 0.5, 0], ["Zn", "2g", 0, 0.5, 0.6373], ["Al", "1c", 0.5, 0.5, 0.5], ["Al", "1d", 0, 0, 0.5], ["Al", "2g", 0, 0.5, 0.877]], "relaxed_in": "r²SCAN", "before_relaxation": {"source": "a calculated one from the Alexandria database", "space_group": "P-4m2", "cell": {"a": 4.318, "c": 10.753}, "sites": [["La", "2g", 0, 0.5, 0.2475], ["Pt", "1a", 0, 0, 0], ["Zn", "1b", 0.5, 0.5, 0], ["Zn", "2g", 0, 0.5, 0.6373], ["Al", "1c", 0.5, 0.5, 0.5], ["Al", "1d", 0, 0, 0.5], ["Al", "2g", 0, 0.5, 0.8749]]}}, "values": {"formation_energy_eV_per_atom": -0.644, "energy_above_hull_meV_per_atom": 48, "cohesive_energy_eV_per_atom": 3.88, "band_gap_eV": 0.0, "states_at_fermi_level_per_eV_per_atom": 0.4, "unenhanced_sommerfeld_coefficient_mJ_per_K2_per_mol_of_atoms": 0.94, "density_g_per_cm3": 6.51, "volume_Å3_per_atom": 19.8, "magnetic_order": "none", "formation_energy_with_spin_orbit_eV_per_atom": -0.641, "band_gap_with_spin_orbit_eV": 0.0, "states_at_fermi_level_with_spin_orbit_per_eV_per_atom": 0.39, "dimensions_of_bonding": 3, "is_polar": false, "nearest_neighbours_Å": {"Pt–Al": 2.52, "Zn–Al": 2.52, "La–Zn": 3.29}, "neighbours": {"La": "6 Zn (4 at 3.29 and 2 at 3.39 Å), 8 Al (4 at 3.32 and 4 at 3.46 Å) and 2 Pt at 3.39 Å", "Pt": "4 Al at 2.52 Å, 4 Zn at 3.05 Å and 4 La at 3.39 Å [distorted cuboctahedron]", "Zn1": "4 Al at 2.52 Å, 4 Pt at 3.05 Å and 4 La at 3.39 Å [distorted cuboctahedron]", "Zn2": "5 Al (1 at 2.55 and 4 at 2.60 Å) and 4 La at 3.29 Å", "Al1 and Al2": "4 Zn at 2.60 Å, 4 Al at 3.05 Å and 4 La at 3.46 Å [distorted cuboctahedron]", "Al3": "2 Pt at 2.52 Å, 3 Zn (2 at 2.52 and 1 at 2.55 Å) and 4 La at 3.32 Å"}, "lowest_mixture_of_other_formulas": [{"formula": "LaZn2Al2", "space_group": "I4/mmm", "share_of_atoms": 0.5, "formation_energy_eV_per_atom": -0.507, "structure_is_from": "the Materials Project"}, {"formula": "LaPtZnAl2", "space_group": "P4/nmm", "share_of_atoms": 0.5, "formation_energy_eV_per_atom": -0.876, "structure_is_by_analogy": true}], "energy_above_that_mixture_meV_per_atom": 48}, "notes_on_the_results": {"notes": ["No lower state came from starting with parallel or opposed spins."]}, "run_times": {"relaxation_and_ground_state": ["The learned potential PET-MAD, first guess at the structure, which DFT may not use (10 atoms): 12 s on 4 vCPUs (AMD EPYC).", "r²SCAN single point, 8 runs (10 atoms): from 11 s (192 k-points, light settings) to 32 s (192 k-points, spin-polarised, light settings) on 4 vCPUs (AMD EPYC), summing to 2.7 min.", "r²SCAN single point, 4 runs (20 atoms, spin-polarised, light settings): from 15 s to 22 s (both of those: 96 k-points) on 16 vCPUs (AMD EPYC), summing to 78 s.", "r²SCAN relaxation (10 atoms, 196 k-points, 5 steps): 25 s on 4 vCPUs (AMD EPYC).", "r²SCAN relaxation (10 atoms, 432 k-points, 4 steps): 14 s on 16 vCPUs (AMD EPYC).", "r²SCAN single point with band energies (10 atoms, 256 k-points, bands at 115 k-points): 11 s on 16 vCPUs (AMD EPYC).", "r²SCAN single point with density of states (10 atoms, 147 k-points, 1,176-point k-mesh for the density of states): 10 s on 16 vCPUs (AMD EPYC).", "r²SCAN+SOC single point with density of states (10 atoms, 147 k-points, 1,176-point k-mesh for the density of states): 26 s on 16 vCPUs (AMD EPYC).", "Together these used 50 vCPU-minutes."]}}